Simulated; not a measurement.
{"series": "On α-AlF₃(01-12) with one added AlF₃ unit, one Al atom takes 2 of an anionic ligand in exchange for the surface's halide", "what_changes": "the ligand", "about": "These values are gathered from the members' own records, and the series may have further members that aren't given here. A pair of members is compared in the methods that have both. The methods disagree on it if two put it in opposite orders, each by more than any stated margin, and it's otherwise too close to tell if one is within that margin. Signs are counted likewise. A percentage is null where the mean size is within the margin. Agreement between methods doesn't show that they're right.", "quantities": [{"quantity": "the energy to take up the last ligand from its acid, in eV", "methods_and_checks": ["A model of a step in thermal atomic layer etching. Materials and reagents are varied systematically, so this pair needn't be a known or workable etch. Each value is the energy of its equation's right side less the left, so a large positive one is a very unfavourable step. What isn't in square brackets is a gas. Each gas is the one written molecule, though some would condense or form dimers, as those of Al and Ga do strongly. Plane-wave PAW DFT, with no zero-point terms. Learned potentials proposed the structures, r²SCAN+rVV10 converged them, and any other method is a single point on those. RPBE has no dispersion term, so can put a state that dispersion binds, as it does a large adsorbed molecule, far too high. This sort missed our check against the temperatures at which chlorosilanes and TiCl₄ begin to etch fluoride powders, which tests only an order. Over 17 cases, the energy of an atom's whole removal from one flat face in r²SCAN+rVV10 put 28 of 38 like pairs (74%) in the measured order, where the mark was 75% and chance gives 50%. Those cases rest on seven slabs, and no other ligand or sort of surface was tested. With two or more ligands on the atom, one search alone can miss a far lower form. "], "members": [{"member": "Br", "note": "[Al with 1 Br] + HBr → [Al with 2 Br] + HF. With 2 Br, the Al atom has moved 3.3 Å from its site. By a learned potential, the surface with 2 Br on its Al atom and 2 F fewer is metastable by about 0.3 eV.", "r²SCAN+rVV10": 0.48, "HSE06-D3(BJ)": 0.34, "RPBE": 0.57}, {"member": "CF₃COO", "note": "[Al with 1 CF₃COO] + CF₃COOH → [Al with 2 CF₃COO] + HF. With 1 CF₃COO, the Al atom has moved 4.6 Å from its site. By a learned potential, the surface with 1 CF₃COO on its Al atom and 1 F fewer is metastable by about 0.6 eV.", "r²SCAN+rVV10": -0.61, "HSE06-D3(BJ)": -0.39, "rev-vdW-DF2": -0.36, "RPBE": 0.48, "ωB97M-V": -0.57}, {"member": "CH₃", "note": "[Al with 1 CH₃] + CH₄ → [Al with 2 CH₃] + HF.", "r²SCAN+rVV10": 2.51, "HSE06-D3(BJ)": 2.25, "rev-vdW-DF2": 2.21, "RPBE": 2.0, "ωB97M-V": 2.37}, {"member": "CH₃COO", "note": "[Al with 1 CH₃COO] + CH₃COOH → [Al with 2 CH₃COO] + HF. With 1 CH₃COO, the Al atom has moved 4.6 Å from its site. With 2 CH₃COO, the Al atom has moved 4.3 Å from its site. By a learned potential, the surface with 1 CH₃COO on its Al atom and 1 F fewer is metastable by about 0.4 eV.", "r²SCAN+rVV10": -0.6, "HSE06-D3(BJ)": -0.58, "rev-vdW-DF2": -0.5, "RPBE": -0.02, "ωB97M-V": -0.62}, {"member": "Cl", "note": "[Al with 1 Cl] + HCl → [Al with 2 Cl] + HF. With 2 Cl, the Al atom has moved 3.6 Å from its site. By a learned potential, the surface with 2 Cl on its Al atom and 2 F fewer is metastable by about 0.2 eV.", "r²SCAN+rVV10": 0.46, "HSE06-D3(BJ)": 0.37, "rev-vdW-DF2": 0.4, "RPBE": 0.53, "ωB97M-V": 0.41}, {"member": "C₂H₅", "note": "[Al with 1 C₂H₅] + C₂H₆ → [Al with 2 C₂H₅] + HF. With 2 C₂H₅, the Al atom has moved 2.3 Å from its site.", "r²SCAN+rVV10": 2.46, "HSE06-D3(BJ)": 2.29, "rev-vdW-DF2": 2.27, "RPBE": 2.52, "ωB97M-V": 2.36}, {"member": "H", "note": "[Al with 1 H] + H₂ → [Al with 2 H] + HF. By a learned potential, the surface with 2 H on its Al atom and 2 F fewer is metastable by about 0.2 eV.", "r²SCAN+rVV10": 2.33, "HSE06-D3(BJ)": 2.07, "rev-vdW-DF2": 2.13, "RPBE": 1.87, "ωB97M-V": 2.24}, {"member": "HCOO", "note": "[Al with 1 HCOO] + HCOOH → [Al with 2 HCOO] + HF. With 1 HCOO, the Al atom has moved 4.6 Å from its site. With 2 HCOO, the Al atom has moved 3.7 Å from its site. By a learned potential, the surface with 1 HCOO on its Al atom and 1 F fewer is metastable by about 0.5 eV.", "r²SCAN+rVV10": -0.53, "HSE06-D3(BJ)": -0.49, "RPBE": -0.01, "ωB97M-V": -0.54}, {"member": "I", "note": "[Al with 1 I] + HI → [Al with 2 I] + HF. With 2 I, the Al atom has moved 3.3 Å from its site. By a learned potential, the surface with 2 I on its Al atom and 2 F fewer is metastable by about 0.4 eV.", "r²SCAN+rVV10": 0.63, "HSE06-D3(BJ)": 0.4, "rev-vdW-DF2": 0.56, "RPBE": 0.75, "ωB97M-V": 0.56}, {"member": "Me₂amd", "note": "[Al with 1 Me₂amd] + H(Me₂amd) → [Al with 2 Me₂amd] + HF. Me₂amd is N,N'-dimethylacetamidinate. By a learned potential, the surface with 2 Me₂amd on its Al atom and 2 F fewer is metastable by about 0.7 eV.", "r²SCAN+rVV10": -0.16, "HSE06-D3(BJ)": -0.21, "rev-vdW-DF2": -0.12, "RPBE": 0.65, "ωB97M-V": -0.22}, {"member": "NH₂", "note": "[Al with 1 NH₂] + NH₃ → [Al with 2 NH₂] + HF. With 1 NH₂, the Al atom has moved 3.4 Å from its site. With 2 NH₂, the Al atom has moved 3.4 Å from its site.", "r²SCAN+rVV10": 0.55, "rev-vdW-DF2": 0.48, "RPBE": 0.59, "ωB97M-V": 0.49}, {"member": "NMe₂", "note": "[Al with 1 NMe₂] + HNMe₂ → [Al with 2 NMe₂] + HF. With 2 NMe₂, the Al atom has moved 3.5 Å from its site. NMe₂ is dimethylamide.", "r²SCAN+rVV10": 0.73, "HSE06-D3(BJ)": 0.67, "rev-vdW-DF2": 0.69, "RPBE": 1.4, "ωB97M-V": 0.63}, {"member": "OH", "note": "[Al with 1 OH] + H₂O → [Al with 2 OH] + HF. With 1 OH, the Al atom has moved 3.4 Å from its site. With 2 OH, the Al atom has moved 3.5 Å from its site.", "r²SCAN+rVV10": 0.16, "HSE06-D3(BJ)": 0.11, "rev-vdW-DF2": 0.13, "RPBE": 0.24, "ωB97M-V": 0.12}, {"member": "OiPr", "note": "[Al with 1 OiPr] + iPrOH → [Al with 2 OiPr] + HF. OiPr is isopropoxide.", "r²SCAN+rVV10": -0.09, "HSE06-D3(BJ)": -0.1, "rev-vdW-DF2": -0.08, "RPBE": 0.67, "ωB97M-V": -0.18}, {"member": "SCH₃", "note": "[Al with 1 SCH₃] + CH₃SH → [Al with 2 SCH₃] + HF.", "r²SCAN+rVV10": 0.53, "HSE06-D3(BJ)": 0.33, "rev-vdW-DF2": 0.46, "RPBE": 0.77, "ωB97M-V": 0.51}, {"member": "acac", "note": "[Al with 1 acac] + Hacac → [Al with 2 acac] + HF. acac is acetylacetonate. By a learned potential, the surface with 2 acac on its Al atom and 2 F fewer is metastable by about 0.3 eV.", "r²SCAN+rVV10": -0.58, "HSE06-D3(BJ)": -0.76, "rev-vdW-DF2": -0.59, "RPBE": -0.62, "ωB97M-V": -0.64}, {"member": "acnac", "note": "[Al with 1 acnac] + Hacnac → [Al with 2 acnac] + HF. acnac is 4-iminopent-2-en-2-olate.", "r²SCAN+rVV10": -0.62, "HSE06-D3(BJ)": -0.71, "rev-vdW-DF2": -0.62, "ωB97M-V": -0.54}, {"member": "dmae", "note": "[Al with 1 dmae] + Hdmae → [Al with 2 dmae] + HF. dmae is 2-dimethylaminoethoxide.", "r²SCAN+rVV10": -0.73, "HSE06-D3(BJ)": -0.6, "rev-vdW-DF2": -0.51, "ωB97M-V": -0.81}, {"member": "hfac", "note": "[Al with 1 hfac] + Hhfac → [Al with 2 hfac] + HF. hfac is hexafluoroacetylacetonate. By a learned potential, the surface with 1 hfac on its Al atom and 1 F fewer is metastable by about 0.3 eV. Its own record lists a doubt.", "r²SCAN+rVV10": -0.9, "HSE06-D3(BJ)": -0.63, "rev-vdW-DF2": -0.57, "RPBE": 0.49, "ωB97M-V": -0.9}, {"member": "tfac", "note": "[Al with 1 tfac] + Htfac → [Al with 2 tfac] + HF. tfac is trifluoroacetylacetonate.", "r²SCAN+rVV10": -0.83, "HSE06-D3(BJ)": -0.64, "rev-vdW-DF2": -0.56, "ωB97M-V": -0.87}]}, {"quantity": "the energy for the atom to leave with its ligands, in eV", "methods_and_checks": ["A model of a step in thermal atomic layer etching. Materials and reagents are varied systematically, so this pair needn't be a known or workable etch. Each value is the energy of its equation's right side less the left, so a large positive one is a very unfavourable step. What isn't in square brackets is a gas. Each gas is the one written molecule, though some would condense or form dimers, as those of Al and Ga do strongly. Plane-wave PAW DFT, with no zero-point terms. Learned potentials proposed the structures, r²SCAN+rVV10 converged them, and any other method is a single point on those. RPBE has no dispersion term, so can put a state that dispersion binds, as it does a large adsorbed molecule, far too high. This sort missed our check against the temperatures at which chlorosilanes and TiCl₄ begin to etch fluoride powders, which tests only an order. Over 17 cases, the energy of an atom's whole removal from one flat face in r²SCAN+rVV10 put 28 of 38 like pairs (74%) in the measured order, where the mark was 75% and chance gives 50%. Those cases rest on seven slabs, and no other ligand or sort of surface was tested. With two or more ligands on the atom, one search alone can miss a far lower form. "], "members": [{"member": "Br", "note": "[Al with 2 Br] → [vacancy] + AlFBr₂. With 2 Br, the Al atom has moved 3.3 Å from its site. By a learned potential, the surface with 2 Br on its Al atom and 2 F fewer is metastable by about 0.3 eV.", "r²SCAN+rVV10": 3.11, "HSE06-D3(BJ)": 2.89, "rev-vdW-DF2": 2.56, "RPBE": 1.3, "ωB97M-V": 3.01}, {"member": "CF₃COO", "note": "[Al with 2 CF₃COO] → [vacancy] + AlF(CF₃COO)₂.", "r²SCAN+rVV10": 4.54, "HSE06-D3(BJ)": 4.0, "rev-vdW-DF2": 3.76, "RPBE": 1.68, "ωB97M-V": 4.39}, {"member": "CH₃", "note": "[Al with 2 CH₃] → [vacancy] + AlF(CH₃)₂.", "r²SCAN+rVV10": 2.94, "HSE06-D3(BJ)": 2.77, "rev-vdW-DF2": 2.54, "RPBE": 1.65, "ωB97M-V": 2.84}, {"member": "CH₃COO", "note": "[Al with 2 CH₃COO] → [vacancy] + AlF(CH₃COO)₂. With 2 CH₃COO, the Al atom has moved 4.3 Å from its site.", "r²SCAN+rVV10": 4.44, "HSE06-D3(BJ)": 4.13, "rev-vdW-DF2": 3.83, "RPBE": 2.15, "ωB97M-V": 4.36}, {"member": "Cl", "note": "[Al with 2 Cl] → [vacancy] + AlFCl₂. With 2 Cl, the Al atom has moved 3.6 Å from its site. By a learned potential, the surface with 2 Cl on its Al atom and 2 F fewer is metastable by about 0.2 eV.", "r²SCAN+rVV10": 3.17, "HSE06-D3(BJ)": 2.91, "rev-vdW-DF2": 2.61, "RPBE": 1.39, "ωB97M-V": 3.05}, {"member": "C₂H₅", "note": "[Al with 2 C₂H₅] → [vacancy] + AlF(C₂H₅)₂. With 2 C₂H₅, the Al atom has moved 2.3 Å from its site.", "r²SCAN+rVV10": 3.11, "HSE06-D3(BJ)": 2.85, "rev-vdW-DF2": 2.59, "RPBE": 1.24, "ωB97M-V": 2.99}, {"member": "H", "note": "[Al with 2 H] → [vacancy] + AlH₂F. By a learned potential, the surface with 2 H on its Al atom and 2 F fewer is metastable by about 0.2 eV.", "r²SCAN+rVV10": 2.89, "HSE06-D3(BJ)": 2.68, "rev-vdW-DF2": 2.4, "RPBE": 1.55, "ωB97M-V": 2.71}, {"member": "HCOO", "note": "[Al with 2 HCOO] → [vacancy] + AlF(HCOO)₂. With 2 HCOO, the Al atom has moved 3.7 Å from its site.", "r²SCAN+rVV10": 4.37, "HSE06-D3(BJ)": 4.05, "rev-vdW-DF2": 3.76, "RPBE": 2.21, "ωB97M-V": 4.27}, {"member": "I", "note": "[Al with 2 I] → [vacancy] + AlFI₂. With 2 I, the Al atom has moved 3.3 Å from its site. By a learned potential, the surface with 2 I on its Al atom and 2 F fewer is metastable by about 0.4 eV.", "r²SCAN+rVV10": 3.02, "HSE06-D3(BJ)": 2.86, "rev-vdW-DF2": 2.48, "RPBE": 1.15, "ωB97M-V": 2.95}, {"member": "Me₂amd", "note": "[Al with 2 Me₂amd] → [vacancy] + AlF(Me₂amd)₂. By a learned potential, the surface with 2 Me₂amd on its Al atom and 2 F fewer is metastable by about 0.7 eV.", "r²SCAN+rVV10": 3.85, "HSE06-D3(BJ)": 3.49, "rev-vdW-DF2": 3.24, "RPBE": 0.98, "ωB97M-V": 3.82}, {"member": "NH₂", "note": "[Al with 2 NH₂] → [vacancy] + AlF(NH₂)₂. With 2 NH₂, the Al atom has moved 3.4 Å from its site.", "r²SCAN+rVV10": 4.68, "HSE06-D3(BJ)": 4.45, "rev-vdW-DF2": 4.12, "RPBE": 2.83, "ωB97M-V": 4.53}, {"member": "NMe₂", "note": "[Al with 2 NMe₂] → [vacancy] + AlF(NMe₂)₂. With 2 NMe₂, the Al atom has moved 3.5 Å from its site.", "r²SCAN+rVV10": 4.43, "HSE06-D3(BJ)": 4.09, "rev-vdW-DF2": 3.75, "RPBE": 1.58, "ωB97M-V": 4.37}, {"member": "OH", "note": "[Al with 2 OH] → [vacancy] + AlF(OH)₂. With 2 OH, the Al atom has moved 3.5 Å from its site.", "r²SCAN+rVV10": 4.31, "HSE06-D3(BJ)": 4.01, "rev-vdW-DF2": 3.68, "RPBE": 2.43, "ωB97M-V": 4.16}, {"member": "OiPr", "note": "[Al with 2 OiPr] → [vacancy] + AlF(OiPr)₂.", "r²SCAN+rVV10": 4.71, "HSE06-D3(BJ)": 4.35, "rev-vdW-DF2": 3.99, "RPBE": 1.8, "ωB97M-V": 4.63}, {"member": "SCH₃", "note": "[Al with 2 SCH₃] → [vacancy] + AlF(SCH₃)₂.", "r²SCAN+rVV10": 3.85, "HSE06-D3(BJ)": 3.72, "rev-vdW-DF2": 3.3, "RPBE": 1.64, "ωB97M-V": 3.72}, {"member": "acac", "note": "[Al with 2 acac] → [vacancy] + AlF(acac)₂. By a learned potential, the surface with 2 acac on its Al atom and 2 F fewer is metastable by about 0.3 eV.", "r²SCAN+rVV10": 3.78, "HSE06-D3(BJ)": 3.52, "rev-vdW-DF2": 3.2, "RPBE": 1.4, "ωB97M-V": 3.71}, {"member": "acnac", "note": "[Al with 2 acnac] → [vacancy] + AlF(acnac)₂.", "r²SCAN+rVV10": 4.01, "HSE06-D3(BJ)": 3.76, "rev-vdW-DF2": 3.42, "RPBE": 1.32, "ωB97M-V": 3.96}, {"member": "dmae", "note": "[Al with 2 dmae] → [vacancy] + AlF(dmae)₂.", "r²SCAN+rVV10": 4.32, "HSE06-D3(BJ)": 3.84, "rev-vdW-DF2": 3.45, "RPBE": 0.35, "ωB97M-V": 4.28}, {"member": "hfac", "note": "[Al with 2 hfac] → [vacancy] + AlF(hfac)₂. Its own record lists a doubt.", "r²SCAN+rVV10": 4.01, "HSE06-D3(BJ)": 3.16, "rev-vdW-DF2": 3.01, "RPBE": 0.17, "ωB97M-V": 3.78}, {"member": "tfac", "note": "[Al with 2 tfac] → [vacancy] + AlF(tfac)₂.", "r²SCAN+rVV10": 4.08, "HSE06-D3(BJ)": 3.4, "rev-vdW-DF2": 3.2, "RPBE": 0.56, "ωB97M-V": 3.89}], "agreement": {"margin": 0.03, "all methods but RPBE": {"on_each_member's_sign": {"agree": 20, "disagree": 0}, "on_each_pair's_order": {"agree": 162, "disagree": 14, "too_close_to_tell": 14}}, "all methods": {"on_each_member's_sign": {"agree": 20, "disagree": 0}, "on_each_pair's_order": {"agree": 107, "disagree": 69, "too_close_to_tell": 14}}, "HSE06-D3(BJ) against r²SCAN+rVV10": {"on_each_member's_sign": {"agree": 20, "disagree": 0}, "on_each_pair's_order": {"agree": 169, "disagree": 10, "too_close_to_tell": 11}, "mean_difference": -0.334, "mean_absolute_difference_as_percent_of_the_mean_size": 8.6, "mean_absolute_difference_in_changes_between_members_as_percent_of_their_mean_size": 26.0}, "rev-vdW-DF2 against r²SCAN+rVV10": {"on_each_member's_sign": {"agree": 20, "disagree": 0}, "on_each_pair's_order": {"agree": 169, "disagree": 8, "too_close_to_tell": 13}, "mean_difference": -0.636, "mean_absolute_difference_as_percent_of_the_mean_size": 16.4, "mean_absolute_difference_in_changes_between_members_as_percent_of_their_mean_size": 22.2}, "ωB97M-V against r²SCAN+rVV10": {"on_each_member's_sign": {"agree": 20, "disagree": 0}, "on_each_pair's_order": {"agree": 178, "disagree": 2, "too_close_to_tell": 10}, "mean_difference": -0.11, "mean_absolute_difference_as_percent_of_the_mean_size": 2.8, "mean_absolute_difference_in_changes_between_members_as_percent_of_their_mean_size": 8.6}, "RPBE against r²SCAN+rVV10": {"on_each_member's_sign": {"agree": 20, "disagree": 0}, "on_each_pair's_order": {"agree": 114, "disagree": 65, "too_close_to_tell": 11}, "mean_difference": -2.41, "mean_absolute_difference_as_percent_of_the_mean_size": 62.1, "mean_absolute_difference_in_changes_between_members_as_percent_of_their_mean_size": 121.5}}}, {"quantity": "the energy of the whole removal from this site, in eV", "methods_and_checks": ["A model of a step in thermal atomic layer etching. Materials and reagents are varied systematically, so this pair needn't be a known or workable etch. Each value is the energy of its equation's right side less the left, so a large positive one is a very unfavourable step. What isn't in square brackets is a gas. Each gas is the one written molecule, though some would condense or form dimers, as those of Al and Ga do strongly. Plane-wave PAW DFT, with no zero-point terms. Learned potentials proposed the structures, r²SCAN+rVV10 converged them, and any other method is a single point on those. RPBE has no dispersion term, so can put a state that dispersion binds, as it does a large adsorbed molecule, far too high. This sort missed our check against the temperatures at which chlorosilanes and TiCl₄ begin to etch fluoride powders, which tests only an order. Over 17 cases, the energy of an atom's whole removal from one flat face in r²SCAN+rVV10 put 28 of 38 like pairs (74%) in the measured order, where the mark was 75% and chance gives 50%. Those cases rest on seven slabs, and no other ligand or sort of surface was tested. With two or more ligands on the atom, one search alone can miss a far lower form. "], "members": [{"member": "Br", "note": "[surface] + 2 HBr → [vacancy] + AlFBr₂ + 2 HF.", "r²SCAN+rVV10": 3.95, "HSE06-D3(BJ)": 3.46, "rev-vdW-DF2": 3.34, "RPBE": 2.2, "ωB97M-V": 3.75}, {"member": "CF₃COO", "note": "[surface] + 2 CF₃COOH → [vacancy] + AlF(CF₃COO)₂ + 2 HF.", "r²SCAN+rVV10": 3.42, "HSE06-D3(BJ)": 3.12, "rev-vdW-DF2": 2.9, "RPBE": 2.04, "ωB97M-V": 3.26}, {"member": "CH₃", "note": "[surface] + 2 CH₄ → [vacancy] + AlF(CH₃)₂ + 2 HF.", "r²SCAN+rVV10": 7.31, "HSE06-D3(BJ)": 6.73, "rev-vdW-DF2": 6.48, "RPBE": 5.36, "ωB97M-V": 6.99}, {"member": "CH₃COO", "note": "[surface] + 2 CH₃COOH → [vacancy] + AlF(CH₃COO)₂ + 2 HF.", "r²SCAN+rVV10": 3.07, "HSE06-D3(BJ)": 2.75, "rev-vdW-DF2": 2.56, "RPBE": 1.73, "ωB97M-V": 2.89}, {"member": "Cl", "note": "[surface] + 2 HCl → [vacancy] + AlFCl₂ + 2 HF.", "r²SCAN+rVV10": 3.95, "HSE06-D3(BJ)": 3.5, "rev-vdW-DF2": 3.33, "RPBE": 2.22, "ωB97M-V": 3.75}, {"member": "C₂H₅", "note": "[surface] + 2 C₂H₆ → [vacancy] + AlF(C₂H₅)₂ + 2 HF.", "r²SCAN+rVV10": 7.52, "HSE06-D3(BJ)": 6.94, "rev-vdW-DF2": 6.66, "RPBE": 5.61, "ωB97M-V": 7.2}, {"member": "H", "note": "[surface] + 2 H₂ → [vacancy] + AlH₂F + 2 HF.", "r²SCAN+rVV10": 6.98, "HSE06-D3(BJ)": 6.3, "rev-vdW-DF2": 6.14, "RPBE": 4.9, "ωB97M-V": 6.58}, {"member": "HCOO", "note": "[surface] + 2 HCOOH → [vacancy] + AlF(HCOO)₂ + 2 HF.", "r²SCAN+rVV10": 3.28, "HSE06-D3(BJ)": 2.97, "rev-vdW-DF2": 2.77, "RPBE": 1.92, "ωB97M-V": 3.1}, {"member": "I", "note": "[surface] + 2 HI → [vacancy] + AlFI₂ + 2 HF.", "r²SCAN+rVV10": 4.15, "HSE06-D3(BJ)": 3.6, "rev-vdW-DF2": 3.54, "RPBE": 2.37, "ωB97M-V": 3.97}, {"member": "Me₂amd", "note": "[surface] + 2 H(Me₂amd) → [vacancy] + AlF(Me₂amd)₂ + 2 HF.", "r²SCAN+rVV10": 3.71, "HSE06-D3(BJ)": 3.26, "rev-vdW-DF2": 3.1, "RPBE": 2.35, "ωB97M-V": 3.53}, {"member": "NH₂", "note": "[surface] + 2 NH₃ → [vacancy] + AlF(NH₂)₂ + 2 HF.", "r²SCAN+rVV10": 5.4, "HSE06-D3(BJ)": 4.95, "rev-vdW-DF2": 4.68, "RPBE": 3.68, "ωB97M-V": 5.13}, {"member": "NMe₂", "note": "[surface] + 2 HNMe₂ → [vacancy] + AlF(NMe₂)₂ + 2 HF.", "r²SCAN+rVV10": 5.52, "HSE06-D3(BJ)": 5.07, "rev-vdW-DF2": 4.76, "RPBE": 3.92, "ωB97M-V": 5.27}, {"member": "OH", "note": "[surface] + 2 H₂O → [vacancy] + AlF(OH)₂ + 2 HF.", "r²SCAN+rVV10": 4.45, "HSE06-D3(BJ)": 4.08, "rev-vdW-DF2": 3.76, "RPBE": 2.77, "ωB97M-V": 4.22}, {"member": "OiPr", "note": "[surface] + 2 iPrOH → [vacancy] + AlF(OiPr)₂ + 2 HF.", "r²SCAN+rVV10": 4.47, "HSE06-D3(BJ)": 4.08, "rev-vdW-DF2": 3.77, "RPBE": 2.95, "ωB97M-V": 4.23}, {"member": "SCH₃", "note": "[surface] + 2 CH₃SH → [vacancy] + AlF(SCH₃)₂ + 2 HF.", "r²SCAN+rVV10": 5.0, "HSE06-D3(BJ)": 4.49, "rev-vdW-DF2": 4.31, "RPBE": 3.25, "ωB97M-V": 4.83}, {"member": "acac", "note": "[surface] + 2 Hacac → [vacancy] + AlF(acac)₂ + 2 HF.", "r²SCAN+rVV10": 2.4, "HSE06-D3(BJ)": 2.09, "rev-vdW-DF2": 1.99, "RPBE": 1.3, "ωB97M-V": 2.14}, {"member": "acnac", "note": "[surface] + 2 Hacnac → [vacancy] + AlF(acnac)₂ + 2 HF.", "r²SCAN+rVV10": 2.61, "HSE06-D3(BJ)": 2.29, "rev-vdW-DF2": 2.16, "RPBE": 1.51, "ωB97M-V": 2.42}, {"member": "dmae", "note": "[surface] + 2 Hdmae → [vacancy] + AlF(dmae)₂ + 2 HF.", "r²SCAN+rVV10": 2.43, "HSE06-D3(BJ)": 2.2, "rev-vdW-DF2": 1.98, "RPBE": 1.66, "ωB97M-V": 2.23}, {"member": "hfac", "note": "[surface] + 2 Hhfac → [vacancy] + AlF(hfac)₂ + 2 HF. Its own record lists a doubt.", "r²SCAN+rVV10": 2.44, "HSE06-D3(BJ)": 2.15, "rev-vdW-DF2": 2.02, "RPBE": 1.35, "ωB97M-V": 2.24}, {"member": "tfac", "note": "[surface] + 2 Htfac → [vacancy] + AlF(tfac)₂ + 2 HF.", "r²SCAN+rVV10": 2.45, "HSE06-D3(BJ)": 2.13, "rev-vdW-DF2": 2.03, "RPBE": 1.36, "ωB97M-V": 2.16}], "agreement": {"margin": 0.03, "all methods but RPBE": {"on_each_member's_sign": {"agree": 20, "disagree": 0}, "on_each_pair's_order": {"agree": 182, "disagree": 2, "too_close_to_tell": 6}}, "all methods": {"on_each_member's_sign": {"agree": 20, "disagree": 0}, "on_each_pair's_order": {"agree": 178, "disagree": 5, "too_close_to_tell": 7}}, "HSE06-D3(BJ) against r²SCAN+rVV10": {"on_each_member's_sign": {"agree": 20, "disagree": 0}, "on_each_pair's_order": {"agree": 184, "disagree": 0, "too_close_to_tell": 6}, "mean_difference": -0.417, "mean_absolute_difference_as_percent_of_the_mean_size": 9.9, "mean_absolute_difference_in_changes_between_members_as_percent_of_their_mean_size": 7.5}, "rev-vdW-DF2 against r²SCAN+rVV10": {"on_each_member's_sign": {"agree": 20, "disagree": 0}, "on_each_pair's_order": {"agree": 183, "disagree": 0, "too_close_to_tell": 7}, "mean_difference": -0.612, "mean_absolute_difference_as_percent_of_the_mean_size": 14.5, "mean_absolute_difference_in_changes_between_members_as_percent_of_their_mean_size": 9.3}, "ωB97M-V against r²SCAN+rVV10": {"on_each_member's_sign": {"agree": 20, "disagree": 0}, "on_each_pair's_order": {"agree": 183, "disagree": 0, "too_close_to_tell": 7}, "mean_difference": -0.231, "mean_absolute_difference_as_percent_of_the_mean_size": 5.5, "mean_absolute_difference_in_changes_between_members_as_percent_of_their_mean_size": 3.7}, "RPBE against r²SCAN+rVV10": {"on_each_member's_sign": {"agree": 20, "disagree": 0}, "on_each_pair's_order": {"agree": 180, "disagree": 3, "too_close_to_tell": 7}, "mean_difference": -1.5, "mean_absolute_difference_as_percent_of_the_mean_size": 35.6, "mean_absolute_difference_in_changes_between_members_as_percent_of_their_mean_size": 21.9}}}, {"quantity": "the energy of the whole removal from the bulk crystal, in eV", "methods_and_checks": ["A model of a step in thermal atomic layer etching. Materials and reagents are varied systematically, so this pair needn't be a known or workable etch. Each value is the energy of its equation's right side less the left, so a large positive one is a very unfavourable step. What isn't in square brackets is a gas. Each gas is the one written molecule, though some would condense or form dimers, as those of Al and Ga do strongly. Plane-wave PAW DFT, with no zero-point terms. Learned potentials proposed the structures, r²SCAN+rVV10 converged them, and any other method is a single point on those. RPBE has no dispersion term, so can put a state that dispersion binds, as it does a large adsorbed molecule, far too high. This sort missed our check against the temperatures at which chlorosilanes and TiCl₄ begin to etch fluoride powders, which tests only an order. Over 17 cases, the energy of an atom's whole removal from one flat face in r²SCAN+rVV10 put 28 of 38 like pairs (74%) in the measured order, where the mark was 75% and chance gives 50%. Those cases rest on seven slabs, and no other ligand or sort of surface was tested. With two or more ligands on the atom, one search alone can miss a far lower form. "], "members": [{"member": "Br", "note": "[Al's share of the crystal] + 2 HBr → AlFBr₂ + 2 HF.", "r²SCAN+rVV10": 3.87, "HSE06-D3(BJ)": 3.41, "rev-vdW-DF2": 3.32, "RPBE": 2.2, "ωB97M-V": 3.69}, {"member": "CF₃COO", "note": "[Al's share of the crystal] + 2 CF₃COOH → AlF(CF₃COO)₂ + 2 HF.", "r²SCAN+rVV10": 3.34, "HSE06-D3(BJ)": 3.06, "rev-vdW-DF2": 2.88, "RPBE": 2.04, "ωB97M-V": 3.2}, {"member": "CH₃", "note": "[Al's share of the crystal] + 2 CH₄ → AlF(CH₃)₂ + 2 HF.", "r²SCAN+rVV10": 7.23, "HSE06-D3(BJ)": 6.67, "rev-vdW-DF2": 6.46, "RPBE": 5.36, "ωB97M-V": 6.92}, {"member": "CH₃COO", "note": "[Al's share of the crystal] + 2 CH₃COOH → AlF(CH₃COO)₂ + 2 HF.", "r²SCAN+rVV10": 2.98, "HSE06-D3(BJ)": 2.7, "rev-vdW-DF2": 2.54, "RPBE": 1.73, "ωB97M-V": 2.83}, {"member": "Cl", "note": "[Al's share of the crystal] + 2 HCl → AlFCl₂ + 2 HF.", "r²SCAN+rVV10": 3.87, "HSE06-D3(BJ)": 3.45, "rev-vdW-DF2": 3.31, "RPBE": 2.21, "ωB97M-V": 3.68}, {"member": "C₂H₅", "note": "[Al's share of the crystal] + 2 C₂H₆ → AlF(C₂H₅)₂ + 2 HF.", "r²SCAN+rVV10": 7.44, "HSE06-D3(BJ)": 6.88, "rev-vdW-DF2": 6.64, "RPBE": 5.61, "ωB97M-V": 7.13}, {"member": "H", "note": "[Al's share of the crystal] + 2 H₂ → AlH₂F + 2 HF.", "r²SCAN+rVV10": 6.9, "HSE06-D3(BJ)": 6.25, "rev-vdW-DF2": 6.12, "RPBE": 4.9, "ωB97M-V": 6.51}, {"member": "HCOO", "note": "[Al's share of the crystal] + 2 HCOOH → AlF(HCOO)₂ + 2 HF.", "r²SCAN+rVV10": 3.2, "HSE06-D3(BJ)": 2.92, "rev-vdW-DF2": 2.75, "RPBE": 1.92, "ωB97M-V": 3.04}, {"member": "I", "note": "[Al's share of the crystal] + 2 HI → AlFI₂ + 2 HF.", "r²SCAN+rVV10": 4.07, "HSE06-D3(BJ)": 3.54, "rev-vdW-DF2": 3.52, "RPBE": 2.37, "ωB97M-V": 3.91}, {"member": "Me₂amd", "note": "[Al's share of the crystal] + 2 H(Me₂amd) → AlF(Me₂amd)₂ + 2 HF.", "r²SCAN+rVV10": 3.63, "HSE06-D3(BJ)": 3.2, "rev-vdW-DF2": 3.08, "RPBE": 2.34, "ωB97M-V": 3.47}, {"member": "NH₂", "note": "[Al's share of the crystal] + 2 NH₃ → AlF(NH₂)₂ + 2 HF.", "r²SCAN+rVV10": 5.32, "HSE06-D3(BJ)": 4.9, "rev-vdW-DF2": 4.66, "RPBE": 3.68, "ωB97M-V": 5.07}, {"member": "NMe₂", "note": "[Al's share of the crystal] + 2 HNMe₂ → AlF(NMe₂)₂ + 2 HF.", "r²SCAN+rVV10": 5.44, "HSE06-D3(BJ)": 5.02, "rev-vdW-DF2": 4.74, "RPBE": 3.92, "ωB97M-V": 5.21}, {"member": "OH", "note": "[Al's share of the crystal] + 2 H₂O → AlF(OH)₂ + 2 HF.", "r²SCAN+rVV10": 4.37, "HSE06-D3(BJ)": 4.03, "rev-vdW-DF2": 3.74, "RPBE": 2.76, "ωB97M-V": 4.16}, {"member": "OiPr", "note": "[Al's share of the crystal] + 2 iPrOH → AlF(OiPr)₂ + 2 HF.", "r²SCAN+rVV10": 4.39, "HSE06-D3(BJ)": 4.03, "rev-vdW-DF2": 3.75, "RPBE": 2.94, "ωB97M-V": 4.17}, {"member": "SCH₃", "note": "[Al's share of the crystal] + 2 CH₃SH → AlF(SCH₃)₂ + 2 HF.", "r²SCAN+rVV10": 4.92, "HSE06-D3(BJ)": 4.43, "rev-vdW-DF2": 4.29, "RPBE": 3.25, "ωB97M-V": 4.77}, {"member": "acac", "note": "[Al's share of the crystal] + 2 Hacac → AlF(acac)₂ + 2 HF.", "r²SCAN+rVV10": 2.32, "HSE06-D3(BJ)": 2.04, "rev-vdW-DF2": 1.96, "RPBE": 1.3, "ωB97M-V": 2.07}, {"member": "acnac", "note": "[Al's share of the crystal] + 2 Hacnac → AlF(acnac)₂ + 2 HF.", "r²SCAN+rVV10": 2.53, "HSE06-D3(BJ)": 2.23, "rev-vdW-DF2": 2.14, "RPBE": 1.51, "ωB97M-V": 2.36}, {"member": "dmae", "note": "[Al's share of the crystal] + 2 Hdmae → AlF(dmae)₂ + 2 HF.", "r²SCAN+rVV10": 2.35, "HSE06-D3(BJ)": 2.14, "rev-vdW-DF2": 1.96, "RPBE": 1.66, "ωB97M-V": 2.16}, {"member": "hfac", "note": "[Al's share of the crystal] + 2 Hhfac → AlF(hfac)₂ + 2 HF. Its own record lists a doubt.", "r²SCAN+rVV10": 2.36, "HSE06-D3(BJ)": 2.1, "rev-vdW-DF2": 2.0, "RPBE": 1.35, "ωB97M-V": 2.17}, {"member": "tfac", "note": "[Al's share of the crystal] + 2 Htfac → AlF(tfac)₂ + 2 HF.", "r²SCAN+rVV10": 2.37, "HSE06-D3(BJ)": 2.07, "rev-vdW-DF2": 2.01, "RPBE": 1.36, "ωB97M-V": 2.1}], "agreement": {"margin": 0.03, "all methods but RPBE": {"on_each_member's_sign": {"agree": 20, "disagree": 0}, "on_each_pair's_order": {"agree": 183, "disagree": 2, "too_close_to_tell": 5}}, "all methods": {"on_each_member's_sign": {"agree": 20, "disagree": 0}, "on_each_pair's_order": {"agree": 179, "disagree": 5, "too_close_to_tell": 6}}, "HSE06-D3(BJ) against r²SCAN+rVV10": {"on_each_member's_sign": {"agree": 20, "disagree": 0}, "on_each_pair's_order": {"agree": 183, "disagree": 0, "too_close_to_tell": 7}, "mean_difference": -0.392, "mean_absolute_difference_as_percent_of_the_mean_size": 9.4, "mean_absolute_difference_in_changes_between_members_as_percent_of_their_mean_size": 7.6}, "rev-vdW-DF2 against r²SCAN+rVV10": {"on_each_member's_sign": {"agree": 20, "disagree": 0}, "on_each_pair's_order": {"agree": 184, "disagree": 0, "too_close_to_tell": 6}, "mean_difference": -0.552, "mean_absolute_difference_as_percent_of_the_mean_size": 13.3, "mean_absolute_difference_in_changes_between_members_as_percent_of_their_mean_size": 9.3}, "ωB97M-V against r²SCAN+rVV10": {"on_each_member's_sign": {"agree": 20, "disagree": 0}, "on_each_pair's_order": {"agree": 183, "disagree": 0, "too_close_to_tell": 7}, "mean_difference": -0.214, "mean_absolute_difference_as_percent_of_the_mean_size": 5.2, "mean_absolute_difference_in_changes_between_members_as_percent_of_their_mean_size": 3.9}, "RPBE against r²SCAN+rVV10": {"on_each_member's_sign": {"agree": 20, "disagree": 0}, "on_each_pair's_order": {"agree": 180, "disagree": 3, "too_close_to_tell": 7}, "mean_difference": -1.42, "mean_absolute_difference_as_percent_of_the_mean_size": 34.4, "mean_absolute_difference_in_changes_between_members_as_percent_of_their_mean_size": 21.9}}}]}